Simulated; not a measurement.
{"formula": "SrIrO3", "space_group": "R-3c", "property": "electric field gradients and quadrupole couplings", "method": {"name": "r²SCAN", "program": "dft", "known_error": "These runs use the DFT code's usual PAW data, as the ground state did."}, "notes": ["The gradients are for atoms at rest. Vzz is the tensor's principal value of largest size. A coupling is the size of eQVzz/h, for the isotope's tabulated quadrupole moment Q (Stone, IAEA, INDC(NDS)-0833, 2021).", "Spin–orbit coupling is left out, which can move the gradients at and beside Ir. In our tests it moved some heavy elements' by next to nothing, and Bi's in Bi₂Se₃ by over half.", "The gradients are those of the magnetic state, whose order, uneven filling of the orbitals or slight distortion can give a site a gradient or an asymmetry that the structure's symmetry forbids. Where it makes a site's atoms differ, the largest is given. An NQR line leaves out the hyperfine field of that order, which would split it.", "The gradient at Ir depends on how its open d shell is filled, which spin–orbit coupling, left out here, can change. In our tests on four salts of Fe with nearly degenerate d orbitals, the splittings were mostly 1.6 to 3 times too large.", "The remaining notes are on the crystal's structure and ground state.", "Without a U, r²SCAN can turn an insulating oxide or halide with moments into a metal.", "The magnetic orders were compared without spin–orbit coupling, which is strong on Ir, and can change which is lowest.", "r²SCAN can give a metal moments that are too large, or that the real one lacks, and can choose the wrong order."], "caution": "Some of these results are doubtful; see the notes after them.", "values": {"sites": {"Sr": {"Vzz_1e21_V_per_m2": 5.29, "asymmetry": 0.0, "isotope": "87Sr", "quadrupole_coupling_size_MHz": 39.0, "highest_NQR_line_MHz": 6.5}, "Ir": {"Vzz_1e21_V_per_m2": 6.93, "asymmetry": 0.0, "Vzz_axis": "along c", "isotope": "191Ir", "quadrupole_coupling_size_MHz": 137, "highest_NQR_line_MHz": 68.3}, "O": {"Vzz_1e21_V_per_m2": 13.2, "asymmetry": 0.08, "isotope": "17O", "quadrupole_coupling_size_MHz": 8.2, "highest_NQR_line_MHz": 2.46}}}, "structure": {"cell": {"a": 5.671, "c": 13.228}, "sites": [["Sr", "6a", 0, 0, 0.25], ["Ir", "6b", 0, 0, 0], ["O", "18e", 0.4272, 0, 0.25]], "relaxed_in": "r²SCAN", "starting_structure": "a calculated one from the Open Quantum Materials Database"}, "ground_state": {"method": "r²SCAN", "program": "dft", "energy_above_hull_meV_per_atom": 57, "magnetic_order": "ferromagnetic"}, "notes_on_the_results": {"notes": ["By Löwdin's projections in the DFT code, Ir's d orbitals hold 7.04 electrons, and dxy + dx²−y² − (dxz + dyz)/2 − dz² is 0.00, with z along the axis of Vzz. These counts move charge from anions to cations, so they compare only between sites with like neighbours, and to about 0.03 electron. A positive imbalance makes Vzz more positive, but uneven p orbitals, which aren't counted, often outweigh it.", "The gradient at Ir is less sure than the known error says.", "At Sr and O, a coarser mesh of k-points may change the gradient by up to a quarter, or by 0.04 × 10²¹ V/m² where it is small.", "The remaining notes are on the crystal's structure and ground state.", "The crystal lies 57 meV per atom above another structure of this formula, one built by analogy with a form of CaIrO₃, in space group Cmcm.", "Another structure of this formula, one from the Materials Project in space group C2/c, lies 21 meV per atom below the crystal.", "The Ir ions lie on a symmetry axis and, by a rough count from the net moment, may have their d level partly filled. Uniform strains that split it led to no clearly lower state, but no run started from a Jahn–Teller distortion that alternates from ion to ion. So r²SCAN could have missed a gap that needs such a distortion, or an order of the orbitals or charges."]}, "run_times": {"this_property": ["r²SCAN single point with electric field gradients (10 atoms, 15×15×15 k-mesh, spin-polarised): 23 s on 16 vCPUs (Intel Xeon).", "r²SCAN single point with electric field gradients on a coarser k-mesh as a check (10 atoms, 12×12×12 k-mesh, spin-polarised): 96 s on 4 vCPUs (Intel Xeon).", "r²SCAN single point (10 atoms, 1,024 k-points, spin-polarised): 30 s on 16 vCPUs (Intel Xeon).", "Together these used 21 vCPU-minutes."]}}